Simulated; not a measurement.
{"formula": "Pa2O2Cl5", "space_group": "Cmmm", "property": "electric field gradients and quadrupole couplings", "method": {"name": "r²SCAN+rVV10", "program": "dft", "known_error": "In our tests on 74 crystals, none a known magnet or with a U, 83 quadrupole couplings lay typically 10% from the measured ones, but small ones can be far off, and in four salts with nearly degenerate d orbitals Fe's Mössbauer splittings were mostly 1.6 to 3 times too large."}, "notes": ["The gradients are for atoms at rest. Vzz is the tensor's principal value of largest size. A coupling is the size of eQVzz/h, for the isotope's tabulated quadrupole moment Q (Stone, IAEA, INDC(NDS)-0833, 2021). A site's number counts its element's sites in the structure's order.", "Spin–orbit coupling is left out, which can move the gradients at and beside Pa. In our tests it moved some heavy elements' by next to nothing, and Bi's in Bi₂Se₃ by over half.", "The remaining notes are on the crystal's structure and ground state.", "Few compounds of Pa have been made, so a missing competing phase is likelier than usual.", "A partly filled 5f shell has several states in r²SCAN, and a calculation can end in one that is up to 0.1 eV per atom above the lowest, with another gap and another ranking of the magnetic orders.", "r²SCAN puts the filled 5f levels of protactinium too high and the empty ones too low, so the real gap may be much wider than r²SCAN's, as it was by 1.5 to 2 eV in our tests of three dioxides.", "With spin–orbit coupling a gap in r²SCAN+rVV10 is usually too narrow, so it needn't be nearer the real one than the gap without.", "r²SCAN+rVV10 can choose the wrong magnetic order, or give one to a crystal that really has none."], "caution": "The crystal's structure or ground state is in some doubt; see the notes after the results.", "values": {"sites": {"Pa": {"Vzz_1e21_V_per_m2": null}, "O": {"Vzz_1e21_V_per_m2": 0.86, "asymmetry": 0.08, "isotope": "17O", "quadrupole_coupling_size_MHz": 0.532, "highest_NQR_line_MHz": 0.159}, "Cl1": {"Vzz_1e21_V_per_m2": 9.95, "asymmetry": 0.33, "Vzz_axis": "along b (towards a neighbouring Pa)", "isotope": "35Cl", "quadrupole_coupling_size_MHz": 19.7, "highest_NQR_line_MHz": 10.0}, "Cl2": {"Vzz_1e21_V_per_m2": 5.09, "asymmetry": 0.74, "isotope": "35Cl", "quadrupole_coupling_size_MHz": 10.1, "highest_NQR_line_MHz": 5.48}}}, "structure": {"cell": {"a": 8.524, "b": 13.844, "c": 4.14}, "sites": [["Pa", "4i", 0, 0.1996, 0], ["O", "4j", 0, 0.1996, 0.5], ["Cl", "2a", 0, 0, 0], ["Cl", "8p", 0.1897, 0.3614, 0]], "relaxed_in": "r²SCAN+rVV10", "starting_structure": "a guess, made by putting other elements into another crystal's structure, and relaxing or resizing it with learned potentials"}, "ground_state": {"method": "r²SCAN+rVV10", "program": "dft", "energy_above_hull_meV_per_atom": 17, "magnetic_order": "antiferromagnetic"}, "notes_on_the_results": {"notes": ["In 10²¹ V/m², Vzz comes out as −51.1 (asymmetry 0.07) at Pa. That isn't given as a value, since the f shell may be partly filled, and this calculation can't be relied on for which of its orbitals are filled.", "By Löwdin's projections, Cl1's p orbital along the axis of Vzz holds 1.66 electrons, and the two across it 1.85 each on average; Cl2's p orbital along the axis of Vzz holds 1.69 electrons, and the two across it 1.81 each on average. These counts move charge from anions to cations, so they compare only between sites with like neighbours, and to about 0.03 electron. In our tests an imbalance of under 0.2 electron followed the gradient poorly.", "The gradients are those of the magnetic state, whose order, uneven filling of the orbitals or slight distortion can give a site a gradient or an asymmetry that the structure's symmetry forbids. Where it makes a site's atoms differ, the largest is given. Vzz runs from +4.86 to +5.09 at Cl2. An NQR line leaves out the hyperfine field of that order, which would split it.", "The remaining notes are on the crystal's structure and ground state.", "The ground state's moments on protactinium are the spins alone, without the orbital moments that spin–orbit coupling brings. The real moments on protactinium, and their order, may be quite different, or they may vanish.", "In its magnetic order, a distortion shifts atoms by up to 0.01 Å, which is averaged out in the structure that is given."]}, "run_times": {"this_property": ["r²SCAN+rVV10 single point with electric field gradients (18 atoms, 192 k-points, spin-polarised): 2.0 min on 16 vCPUs (Intel Xeon).", "r²SCAN+rVV10 single point (18 atoms, 192 k-points, spin-polarised): 1.9 min on 16 vCPUs (Intel Xeon).", "Together these used 62 vCPU-minutes."]}}